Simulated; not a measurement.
{"formula": "GaSn2Bi", "space_group": "R3m", "property": "optical response and colour of a metal", "method": {"name": "r²SCAN+rVV10", "program": "dft", "known_error": "In our tests on 21 metals, its reflectance near 633 nm missed the measured one by 4 percentage points in the median, but by 19 to 28 in copper, TiN and AuAl₂, and in an earlier test by 38 in VN."}, "notes": ["The spectrum is that of independent particles, without local fields or spin–orbit coupling. The free electrons' damping isn't calculated, but taken as 0.1 eV. The transitions between bands are smeared by 0.1 eV, and their lifetimes, which would smooth peaks and dips, are left out.", "A reflectance is a flat surface's at normal incidence, and the colour is that of its mirror reflection in daylight. They and ε are means over polarisations. The film is free-standing and has that mean ε, and the sunlight is AM1.5G. The sphere is far smaller than the wavelength, and a value for a range is a mean over photon energy. The dip is the lowest clear local minimum from 390 to 750 nm, and its place is only rough.", "The lowest plasmon is taken as the first energy at which ε₁ rises through zero with an ε₂ under 2, or under 5 if that zero is sharp. The strongest peak of energy loss can lie far higher. Over 8 eV ε₁ often grazes zero, so the plasmon can be many eV wide, and another zero could have counted. Its energy hasn't been tested against measurement."], "values": {"unscreened_plasma_energy_of_free_electrons_eV": 7.29, "least_unscreened_plasma_energy_over_polarisations_eV": 6.25, "polarisation_of_plasmon_and_onset": "along c", "lowest_plasmon_eV": 13.57, "interband_onset_eV": null, "reflectance_percent": {"450 nm": 79, "550 nm": 70, "633 nm": 74, "650 nm": 74}, "permittivity_at_633_nm": {"ε1": -21, "ε2": 23}, "dip_in_reflectance": {"wavelength_nm": 550, "reflectance_percent": 70}, "interband_ε2": {"0.5 eV": 170, "0.75 eV": 100, "1 eV": 54, "1.25 eV": 37, "1.5 eV": 30, "2 eV": 21, "3 eV": 11, "5 eV": 3.1}, "plasmonic_quality_−ε1/ε2_at_633_nm": 0.93, "colour_CIELAB": {"L*": 88, "a*": 3, "b*": -5, "C*": 6}, "sunlight_absorbed_by_an_opaque_piece_percent": 22, "daylight_through_a_10_nm_film_percent": 15, "width_of_hyperbolic_range_eV": 0.0, "absorption_of_a_small_sphere_in_water_um2_per_um3": {"400 to 700 nm": 7.4, "700 to 1350 nm": 2.4}, "mean_interband_ε2_from_800_to_2500_nm": 72}, "structure": {"cell": {"a": 4.311, "c": 20.467}, "sites": [["Ga", "3a", 0, 0, 0], ["Sn", "3a", 0, 0, 0.3987], ["Sn", "3a", 0, 0, 0.5931], ["Bi", "3a", 0, 0, 0.8314]], "relaxed_in": "r²SCAN+rVV10", "starting_structure": "a calculated one from the Alexandria database"}, "ground_state": {"method": "r²SCAN+rVV10", "program": "dft", "energy_above_hull_meV_per_atom": 128, "magnetic_order": "none"}, "notes_on_the_results": {"notes": ["The free electrons' plasma energy is 7.29 eV (6.3 across c and 9.0 along c). The plasmon is given for light polarised along c, where the crystal conducts best. With the transitions between bands, the lowest plasmon lies at 13.57 eV, where that polarisation's ε₁ rises through zero and ε₂, with the free electrons' part, is 0.27.", "Up to 8 eV, the mean ε₂ of the transitions between bands has a local peak of 174 at 0.5 eV. For light polarised along c, the ε₂ of the transitions between bands is already over 1 at 0.3 eV, the lowest energy that is looked at, so no onset is given. A clear window, in which it stays under 1 just above the plasmon, is looked for only where the plasmon lies under 5 eV.", "At 633 nm, by axis, ε is −11 + 24i across c and −41 + 20i along c. Depending on the polarisation, it reflects 66% across c and 88% along c, a contrast of 21 points by the unrounded values.", "The absorption of a small sphere of it in water has no strong, clear peak between 0.5 and 5 eV, but rises to 85 μm² per μm³ by 5 eV. The sphere's plasmon needs ε₁ near −3.5 and a small ε₂.", "The remaining notes are on the crystal's structure and ground state.", "The crystal's relaxation began in space group Cm with 4 atoms in the primitive cell, and ended within 0.03 Å of the higher symmetry of space group R3m."]}, "run_times": {"this_property": ["r²SCAN+rVV10 single point with independent-particle optics (4 atoms, 500 k-points, 60 bands, k·p interpolation between the k-points): 98 s on 4 vCPUs (Intel Xeon)."]}}